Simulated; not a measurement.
{"title": "Solution and diffusion of N in amorphous Ti₄₂Si₈N₅₀", "host": "amorphous Ti₄₂Si₈N₅₀", "guest": "N", "method": "Plane-wave PAW DFT in VASP 6.6.1, as means over periodic cells of 100 to 120 atoms that learned potentials quenched. The learned potential PET-MAD-S 1.6 mapped the guest's sites and hops. r²SCAN chose among them, and relaxed the lowest site and the highest saddle. PBEsol and RPBE are single points on those structures, scaled to their own volumes of the host, and may themselves prefer others. The searches, relaxations and vibrations used 400 eV, the k-point (¼, ¼, ¼), Gaussian smearing of 0.15 eV and, for most elements, cheaper PAW files. The final single points used 500 eV, a shifted 2×2×2 mesh and smearing of 0.1 eV, extrapolated to none, with the files N_GW_new, Si, Ti_sv. Atoms were moved without spin. r²SCAN's final run was repeated from starting moments for the glass alone, and for another structure if that or a rough test of its own gained over 0.01 eV. The lower counts, and the other methods have no spin. r²SCAN favours moments, so a few μB in a cell needn't mean that the real glass is magnetic. The potential's own forces on the glass alone were subtracted from it, and we added weak springs against the glass's rearrangements, which it puts too low. Sites and tops were ranked by DFT's single points, less the potential's estimate of their further relaxation, and it also chose the steps of DFT's relaxations. The highest saddle was converged on DFT's forces, has a negative curvature along its mode, and was relaxed to both sides. The energies of the other sites and tops are r²SCAN's single points at structures that the potential relaxed, and so are too high, and can lie over the converged saddle. The chain's neighbours and jumps are all the potential's, and its sample of places is spread evenly over the potential's ranking.", "lab_check": "This sort of case hasn't been checked against measurements. For H in metallic glasses, the same calculation mostly gave barriers that were too high, by 30 to 80%, and too low a D.", "known_errors": "Six cells with H, O or F were repeated in r²SCAN in four ways: on a 3×3×3 mesh, at 600 eV with more exact PAW files, relaxed on the final settings, and in a second program (our DFT code). The activation energy of diffusion moved by at most 0.08 eV or 6%, and the solution energy by at most 0.03 eV or 14% for H, and 0.11 eV or 3% for O and F. The search can err by more. A harder map, from another seed, changed neither energy in three cells with H. In six with O or F it left the solution energy alone, and changed the activation energy by −7 to +3%, or once by −13% through a fall of the glass's own. In three with Cl it moved the solution energy by −0.9 to +0.2 eV (up to 70%), and the activation energy by −8 to +39%. Relaxing four more sites in DFT gave a lower total energy in 2 of 12 cells with O or F, by 8 and 24% of the activation energy, perhaps through falls of the glass's own. No other guest had these tests. They came before a further search, with the guest in each host atom's place, which a cell names if it had it. Between the cells of one glass, the activation energy of diffusion has a standard deviation of about 15%. The solution energy's is 0.06 eV for H in alloys and 0.2 eV in nitrides and carbides (of a typical 0.4 eV), 0.2 to 0.3 eV for N, O and F (about 10%), 0.3 to 0.4 eV for B, C and Cl (35 to 50%), and 0.2, 0.45 and 0.7 eV for He, S and Ar (about 20%). Br's is 0.7 eV, as large as its typical value. A smaller difference between two hosts may be chance.", "the_host": {"cells": "3 periodic cells with no surface, chosen from four or five for a low energy and no strong Bragg peak, though so small a cell can be partly ordered or demixed. Learned potentials quenched them from the melt (NEP89, under 1 GPa, at about 100 and 400 K/ps; PET-MAD-S 1.6 at about 200 K/ps), with springs to keep hot anions from pairing. The learned PET-MAD-S 1.6 annealed each briefly and kept whichever of 560 or more local disturbances, swaps of unlike atoms among them, lowered it, and r²SCAN relaxed it to about zero stress, in our DFT code, which also gave its density and modulus. Such a glass can still settle further, and a deposited film can be more porous, less pure or crystalline.", "atoms_in_a_cell": {"N": 60, "Si": 10, "Ti": 50}, "density_g_cm3": 4.37, "rough_bulk_modulus_GPa": 180.0, "N_within_2.2_Å_of_a_Si_by_cell": [3.3, 2.3, 3.1]}, "definitions": "The guest is one added, neutral atom in a cell of fixed size. No atom is taken out, so a slow reaction with the film could end lower. Its solution energy is that of the lowest site found, over the glass and one atom's share of N₂ gas, in the same method. The activation energy of permeation is that of the highest saddle on the lowest chain of hops found that repeats without end, in whichever direction is easiest, from the same zero, and can be negative. That of diffusion is the difference of the two. Both are for a dilute guest that has found the lowest site, with no pores, surfaces or other guests, and none of the three includes vibrations. A chain restores the glass once in each period, so any easier way that leaves it changed, as by trading places with its atoms, is missed. Sites at which the potential shows that the glass has had a fall of its own aren't used. Where DFT still finds that the glass's moves at the site or the saddle lower it without the guest, that energy counts from the lower glass. The guest's own damage can hide such a fall, and none is taken out of the total energies of the chain and the other places. Vibrations are the guest's own, harmonic, with the host held, and at the saddle the two highest count. All three can be real there, since the unstable mode also moves the host. A zero-point term is to be added to its energy. D can be off by several orders of magnitude, and by most when cold. It's the chain's mean squared jump times the quantum harmonic rate from the lowest site over the highest saddle, with no tunnelling, no other sites filled and no other saddles. Its mean over the cells is geometric. A partial volume comes from the rise in pressure and the host's rough bulk modulus, and so does the estimated change at a relaxed volume, which isn't included in any value. Neighbours are at most 15% farther than the nearest atom, or 28% once each distance is divided by the sum of the two covalent radii. atoms_near gives the x, y and z from the guest, in Å, of the atoms within 3.4 Å. Charges are Bader's.", "means_over_the_cells": {"solution_energy_eV": {"r²SCAN": -2.34, "PBEsol": -2.22, "RPBE": -1.65}, "activation_energy_of_permeation_eV": {"r²SCAN": 1.01, "PBEsol": 0.88, "RPBE": 1.41}, "activation_energy_of_diffusion_eV": {"r²SCAN": 3.35, "PBEsol": 3.1, "RPBE": 3.07}, "zero-point_terms_eV": {"r²SCAN": {"solution_energy": 0.02, "activation_energy_of_permeation": -0.01, "activation_energy_of_diffusion": -0.03}}, "log10_of_D_in_m²_per_s": {"25 °C": {"r²SCAN": -63.0, "PBEsol": -58.9, "RPBE": -58.3, "spread": 4.7}, "100 °C": {"r²SCAN": -51.7, "PBEsol": -48.4, "RPBE": -47.9, "spread": 3.8}, "400 °C": {"r²SCAN": -31.6, "PBEsol": -29.7, "RPBE": -29.5, "spread": 2.1}}, "log10_of_the_ideal_gas's_pressure_in_bar_that_half_fills_the_lowest_site": {"25 °C": {"r²SCAN": -70.3, "PBEsol": -66.2, "RPBE": -47.1, "spread": 23.2}, "100 °C": {"r²SCAN": -54.3, "PBEsol": -51.1, "RPBE": -35.8, "spread": 18.5}, "400 °C": {"r²SCAN": -26.1, "PBEsol": -24.4, "RPBE": -15.9, "spread": 10.3}}}, "methods_agree_on_the_sign_of": {"solution_energy": true, "activation_energy_of_permeation": true}, "methods'_spread_as_a_%_of_the_activation_energy_of_diffusion": 8, "by_cell": {"cell 1": {"search": "On the potential, 220 starts, 100 shakes of the lower sites and 683 rough paths gave sites at 142 places over 1 Å apart, and 37 saddles. No saddles were found to join 17 of the paths that were refined, which count by their highest points. Of its 245 minima, 3 weren't used, as the glass there had made a move that, on the potential, also lowers it without the guest.", "solution_energy_eV": {"r²SCAN": -2.3, "PBEsol": -2.14, "RPBE": -1.56}, "activation_energy_of_permeation_eV": {"r²SCAN": 1.38, "PBEsol": 1.09, "RPBE": 1.67}, "activation_energy_of_diffusion_eV": {"r²SCAN": 3.68, "PBEsol": 3.23, "RPBE": 3.23}, "r²SCAN": {"highest_saddle": {"charge_e": -1.17, "cell's_moment_μB": {"with_the_guest": 0.0, "glass_alone": 0.0}, "wavenumbers_per_cm": "233, 533, 827", "partial_volume_Å³": 9.8, "estimated_change_at_a_relaxed_volume_eV": -0.06, "host's_largest_move_Å": "N 0.88", "without_the_guest": "the glass relaxes back", "atoms_near": "N 0.01 -1.09 0.87; Ti 1.10 0.99 -1.38; Ti -1.01 1.53 0.84; Ti -1.87 -1.00 -0.16; Ti 0.60 -1.86 -0.96; Ti 1.76 -1.07 1.89; N -0.69 1.73 -2.14; N 1.02 -0.68 -2.63; N -2.73 1.07 -0.09; N 0.35 2.99 0.32; N 2.41 -1.88 0.10; Ti -1.13 -1.34 2.60; N -1.12 -2.81 -0.85; Ti 1.88 2.04 1.52; N 2.75 1.66 -0.31; Si -2.27 1.88 -1.60"}, "total_energies_over_the_lowest_site's_on_the_searches'_settings_eV": {"an_even_sample_of_the_places": [["5 Ti", 1.4], ["4 Ti", 2.49], ["4 Ti", 3.12], ["1 N, 4 Ti", 3.78], ["1 N, 4 Ti", 3.96], ["1 N, 3 Ti", 4.1], ["1 N, 4 Ti", 4.35], ["1 N, 1 Si, 2 Ti", 4.32], ["1 N, 3 Ti", 4.51], ["1 N, 1 Si, 1 Ti", 5.14]], "one_period_of_the_chain": [{"from": "1 N, 4 Ti", "site_eV": 3.38, "jump_Å": 1.3, "through": "1 N, 5 Ti", "converged_saddle_eV": 3.79}, {"from": "1 N, 5 Ti", "site_eV": 3.39, "jump_Å": 1.0, "through": "1 N, 4 Ti", "top_eV": 3.89}, {"from": "1 N, 4 Ti", "site_eV": 3.01, "jump_Å": 0.5, "saddle": "none on the potential"}, {"from": "4 Ti", "site_eV": 1.94, "jump_Å": 0.7, "through": "5 Ti", "top_eV": 2.07}, {"from": "1 Si, 5 Ti", "site_eV": 2.09, "jump_Å": 1.9, "through": "1 Si, 4 Ti", "top_eV": 2.57}, {"from": "1 Si, 5 Ti", "site_eV": 0.96, "jump_Å": 0.1, "through": "1 Si, 4 Ti", "top_eV": 1.4}, {"from": "1 Si, 4 Ti", "site_eV": 1.5, "jump_Å": 2.8, "through": "4 Ti", "rough_path's_top_eV": 2.54}, {"from": "4 Ti", "site_eV": 2.61, "jump_Å": 1.2, "through": "3 Ti", "top_eV": 2.98}, {"from": "4 Ti", "site_eV": 2.84, "jump_Å": 0.3, "through": "4 Ti", "top_eV": 3.03}, {"from": "4 Ti", "site_eV": 1.54, "jump_Å": 2.2, "through": "3 Ti", "top_eV": 3.1}, {"from": "4 Ti", "site_eV": 2.16, "jump_Å": 1.9, "through": "3 Ti", "top_eV": 3.61}, {"from": "4 Ti", "site_eV": 2.66, "jump_Å": 3.0, "through": "3 Ti", "rough_path's_top_eV": 2.82}, {"from": "1 Si, 5 Ti", "site_eV": 1.4, "jump_Å": 0.1, "saddle": "none on the potential"}, {"from": "1 Si, 5 Ti", "site_eV": 1.63, "jump_Å": 0.7, "through": "4 Ti", "top_eV": 1.77}, {"from": "4 Ti", "site_eV": 1.85, "jump_Å": 1.6, "through": "1 N, 4 Ti", "rough_path's_top_eV": 3.73}]}}}, "cell 2": {"search": "On the potential, 220 starts, 100 shakes of the lower sites and 712 rough paths gave sites at 148 places over 1 Å apart, and 44 saddles. No saddles were found to join 25 of the paths that were refined, which count by their highest points. Of its 276 minima, 2 weren't used, as the glass there had made a move that, on the potential, also lowers it without the guest.", "solution_energy_eV": {"r²SCAN": -2.26, "PBEsol": -2.15, "RPBE": -1.63}, "activation_energy_of_permeation_eV": {"r²SCAN": 1.32, "PBEsol": 1.15, "RPBE": 1.71}, "activation_energy_of_diffusion_eV": {"r²SCAN": 3.58, "PBEsol": 3.3, "RPBE": 3.33}, "r²SCAN": {"lowest_site": {"charge_e": -1.93, "cell's_moment_μB": {"with_the_guest": 0.0, "glass_alone": 0.0}, "wavenumbers_per_cm": "363, 497, 748", "partial_volume_Å³": 2.9, "estimated_change_at_a_relaxed_volume_eV": 0.02, "host's_largest_move_Å": "Ti 1.43", "without_the_guest": "the glass relaxes to another state, at -0.44 eV on the searches' settings"}, "highest_saddle": {"neighbours_Å": "Ti 1.89, Ti 1.99", "charge_e": -1.52, "cell's_moment_μB": {"with_the_guest": 0.0, "glass_alone": 0.0}, "wavenumbers_per_cm": "313i, 369, 689", "partial_volume_Å³": 2.7, "estimated_change_at_a_relaxed_volume_eV": 0.0, "host's_largest_move_Å": "N 2.98", "without_the_guest": "the glass relaxes to another state, at +0.99 eV on the searches' settings"}, "total_energies_over_the_lowest_site's_on_the_searches'_settings_eV": {"an_even_sample_of_the_places": [["1 Si, 1 Ti", 1.74], ["4 Ti", 2.81], ["1 N, 4 Ti", 3.72], ["1 N, 1 Si, 2 Ti", 3.87], ["1 N, 4 Ti", 4.31], ["1 N, 3 Ti", 4.51], ["1 N, 4 Ti", 4.75], ["1 N, 3 Ti", 4.97], ["1 N, 1 Si, 2 Ti", 5.15], ["1 N, 1 Si, 1 Ti", 6.22]], "one_period_of_the_chain": [{"from": "4 Ti", "site_eV": 1.74, "jump_Å": 2.7, "through": "2 Ti", "converged_saddle_eV": 4.05}, {"from": "1 Si, 2 Ti", "site_eV": 2.58, "jump_Å": 0.1, "through": "1 Si, 2 Ti", "top_eV": 2.83}, {"from": "1 Si, 2 Ti", "site_eV": 1.26, "jump_Å": 0.4, "through": "1 Si, 2 Ti", "top_eV": 1.66}, {"from": "1 Si, 2 Ti", "site_eV": 1.35, "jump_Å": 0.5, "through": "1 Si, 2 Ti", "rough_path's_top_eV": 1.97}, {"from": "2 Si, 1 Ti", "site_eV": 1.81, "jump_Å": 0.4, "through": "2 Si, 2 Ti", "rough_path's_top_eV": 2.01}, {"from": "2 Si, 2 Ti", "site_eV": 1.16, "jump_Å": 0.0, "through": "2 Si, 2 Ti", "top_eV": 1.22}, {"from": "2 Si, 1 Ti", "site_eV": 1.19, "jump_Å": 0.4, "through": "1 Si, 2 Ti", "top_eV": 2.2}, {"from": "1 Si, 2 Ti", "site_eV": 1.85, "jump_Å": 0.8, "through": "2 Si, 2 Ti", "rough_path's_top_eV": 1.99}, {"from": "2 Si, 2 Ti", "site_eV": 2.06, "jump_Å": 2.0, "through": "2 Si, 1 Ti", "rough_path's_top_eV": 2.7}, {"from": "2 Si, 1 Ti", "site_eV": 1.97, "jump_Å": 0.2, "through": "2 Si, 1 Ti", "top_eV": 1.97}, {"from": "2 Si, 1 Ti", "site_eV": 1.37, "jump_Å": 1.7, "through": "1 Si, 2 Ti", "rough_path's_top_eV": 2.23}, {"from": "1 Si, 3 Ti", "site_eV": 1.7, "jump_Å": 1.1, "through": "3 Ti", "top_eV": 2.83}, {"from": "4 Ti", "site_eV": 2.66, "jump_Å": 0.4, "through": "1 Si, 4 Ti", "top_eV": 2.86}, {"from": "1 Si, 4 Ti", "site_eV": 2.75, "jump_Å": 1.7, "through": "1 Si, 2 Ti", "top_eV": 3.14}, {"from": "1 Si, 2 Ti", "site_eV": 1.66, "jump_Å": 1.3, "through": "1 Si, 2 Ti", "rough_path's_top_eV": 2.02}, {"from": "2 Si, 2 Ti", "site_eV": 1.01, "jump_Å": 0.5, "through": "1 Si, 2 Ti", "rough_path's_top_eV": 1.35}, {"from": "1 Si, 2 Ti", "site_eV": 1.08, "jump_Å": 0.0, "saddle": "none on the potential"}, {"from": "1 Si, 2 Ti", "site_eV": 1.14, "jump_Å": 0.0, "through": "1 Si, 3 Ti", "top_eV": 1.12}, {"from": "1 Si, 3 Ti", "site_eV": 1.07, "jump_Å": 0.3, "through": "1 Si, 2 Ti", "top_eV": 1.38}, {"from": "1 Si, 3 Ti", "site_eV": 0.67, "jump_Å": 0.2, "through": "1 Si, 3 Ti", "rough_path's_top_eV": 2.36}, {"from": "1 Si, 3 Ti", "site_eV": 1.99, "jump_Å": 2.7, "through": "1 Si, 3 Ti", "rough_path's_top_eV": 2.53}]}}}, "cell 3": {"search": "On the potential, 220 starts, 100 shakes of the lower sites and 259 rough paths gave sites at 146 places over 1 Å apart, and 15 saddles. No saddles were found to join 11 of the paths that were refined, which count by their highest points.", "solution_energy_eV": {"r²SCAN": -2.46, "PBEsol": -2.38, "RPBE": -1.78}, "activation_energy_of_permeation_eV": {"r²SCAN": 0.32, "PBEsol": 0.4, "RPBE": 0.86}, "activation_energy_of_diffusion_eV": {"r²SCAN": 2.78, "PBEsol": 2.78, "RPBE": 2.64}, "r²SCAN": {"lowest_site": {"charge_e": -1.87, "cell's_moment_μB": {"with_the_guest": 0.0, "glass_alone": 0.0}, "wavenumbers_per_cm": "457, 507, 661", "partial_volume_Å³": 4.2, "estimated_change_at_a_relaxed_volume_eV": -0.01, "host's_largest_move_Å": "N 0.50", "without_the_guest": "the glass relaxes to another state, at +0.01 eV on the searches' settings", "atoms_near": "Si -0.41 1.63 -0.75; Ti 1.89 -0.53 0.35; Ti -1.93 -0.61 -0.02; Ti 0.33 -0.94 -1.88; Ti 0.00 1.13 1.88; N -2.16 1.21 -0.99; N -0.06 1.17 -2.44; N 2.37 0.93 -1.23; N -1.54 -1.56 -1.92; N -1.29 -2.50 0.89; N 2.18 0.86 1.81; N -2.39 0.57 1.68; Si -0.20 -2.04 2.21; N 1.46 -2.06 1.69; N 1.68 -2.23 -1.31; N -0.15 -0.54 3.15; Ti 2.11 2.43 0.23"}, "highest_saddle": {"neighbours_Å": "Ti 1.94, Si 2.01, Ti 2.06", "charge_e": -1.62, "cell's_moment_μB": {"with_the_guest": 0.0, "glass_alone": 0.0}, "wavenumbers_per_cm": "102i, 444, 523", "partial_volume_Å³": 3.9, "estimated_change_at_a_relaxed_volume_eV": -0.01, "host's_largest_move_Å": "Ti 0.34", "without_the_guest": "the glass relaxes back", "atoms_near": "Ti 1.36 -1.38 -0.21; Si 0.70 0.58 -1.80; Ti 1.38 1.36 0.68; N 2.17 -0.25 1.29; N 0.09 -1.02 -2.34; N -0.22 2.56 1.03; Ti -1.41 -1.97 -1.34; N 0.05 2.20 -1.99; Ti -2.80 -0.14 1.02; Ti -0.61 -2.28 1.82; N -2.81 -0.78 -0.79; N 1.29 -2.86 1.28"}, "total_energies_over_the_lowest_site's_on_the_searches'_settings_eV": {"an_even_sample_of_the_places": [["1 Si, 4 Ti", 1.27], ["1 Si, 4 Ti", 2.4], ["1 N, 4 Ti", 3.28], ["1 N, 4 Ti", 3.63], ["1 N, 4 Ti", 3.87], ["1 N, 1 Si, 2 Ti", 4.18], ["1 N, 4 Ti", 4.36], ["1 N, 4 Ti", 4.62], ["1 N, 4 Ti", 5.04], ["1 N, 1 Si, 2 Ti", 5.87]], "one_period_of_the_chain": [{"from": "4 Ti", "site_eV": 0.67, "jump_Å": 2.7, "through": "1 Si, 2 Ti", "converged_saddle_eV": 2.86}, {"from": "1 Si, 2 Ti", "site_eV": 1.89, "jump_Å": 0.2, "through": "1 Si, 2 Ti", "top_eV": 1.9}, {"from": "1 Si, 2 Ti", "site_eV": 1.9, "jump_Å": 1.6, "through": "1 Si, 1 Ti", "top_eV": 2.11}, {"from": "1 Si, 4 Ti", "site_eV": 1.27, "jump_Å": 3.4, "through": "2 Ti", "converged_saddle_eV": 2.77}, {"from": "1 Si, 4 Ti", "site_eV": 0.35, "jump_Å": 2.8, "through": "2 Si, 2 Ti", "top_eV": 2.08}, {"from": "2 Si, 4 Ti", "site_eV": 0.72, "jump_Å": 0.1, "through": "2 Si, 4 Ti", "top_eV": 1.32}, {"from": "2 Si, 4 Ti", "site_eV": 0.68, "jump_Å": 1.5, "through": "1 Si, 3 Ti", "top_eV": 1.0}, {"from": "1 Si, 4 Ti", "site_eV": 0.68, "jump_Å": 0.3, "through": "4 Ti", "top_eV": 0.75}, {"from": "4 Ti", "site_eV": 0.73, "jump_Å": 1.7, "through": "3 Ti", "top_eV": 1.36}]}}}}, "doubts": ["The chain is one on which the added N atom itself travels. Trading places with the host's own N wasn't searched, and may be easier.", "Some of these results are doubtful; see the notes after them."], "notes_on_the_results": {"doubts": ["In cell 1, some or all of the glass's moves at the lowest site lead, without the guest, to a state 0.17 eV lower in r²SCAN. That energy counts from the lower glass, and the values that rest on it are unsure by as much.", "In cell 1, at the lowest site one of the host's N atoms has moved 2.9 Å, to another place. The search can miss lower sites of that sort, and the way to this one wasn't calculated.", "In cell 2, some or all of the glass's moves at the lowest site lead, without the guest, to a state 0.42 eV lower in r²SCAN. That energy counts from the lower glass, and the values that rest on it are unsure by as much."]}, "run_times": ["r²SCAN relaxation of the glass alone, in VASP, 3 runs (120 atoms): 593 to 1,200 s each on 16 vCPUs (AMD EPYC, Intel Xeon).", "a map of the guest's sites and hops on the learned potential PET-MAD-S 1.6, 3 runs (121 atoms): 3,373 to 8,711 s each on 32 vCPUs (AMD EPYC, Intel Xeon).", "r²SCAN single points, relaxations and vibrations at the guest's sites, in VASP, 3 runs (121 atoms): 2,632 to 6,045 s each on 32 vCPUs (AMD EPYC).", "final r²SCAN single point without spin, in VASP, 11 runs (120 to 121 atoms): 968 to 2,148 s each on 32 vCPUs (AMD EPYC, Intel Xeon).", "final r²SCAN single point with spin, in VASP, 5 runs (120 to 121 atoms): 2,055 to 4,881 s each on 32 vCPUs (AMD EPYC, Intel Xeon).", "r²SCAN single points with and without spin, in VASP, 8 runs (120 to 121 atoms): 709 to 1,177 s each on 16 vCPUs (AMD EPYC, Intel Xeon).", "final PBEsol single point without spin, in VASP, 11 runs (120 to 121 atoms): 333 to 505 s each on 32 vCPUs (AMD EPYC, Intel Xeon).", "final RPBE single point without spin, in VASP, 11 runs (120 to 121 atoms): 355 to 697 s each on 32 vCPUs (AMD EPYC, Intel Xeon).", "r²SCAN relaxation of the glass with its guest taken out, in VASP, 15 runs (120 atoms): 801 to 1,878 s each on 16 vCPUs (AMD EPYC, Intel Xeon).", "r²SCAN single points, saddles and vibrations along the guest's chains of hops, in VASP, 3 runs (121 atoms): 7,216 to 13,194 s each on 32 vCPUs (AMD EPYC, Intel Xeon).", "r²SCAN single points of the guest's gas or crystal, in VASP (2 atoms): 238 s on 16 vCPUs (Intel Xeon).", "PBEsol single points of the guest's gas or crystal, in VASP (2 atoms): 214 s on 16 vCPUs (AMD EPYC).", "RPBE single points of the guest's gas or crystal, in VASP (2 atoms): 328 s on 16 vCPUs (AMD EPYC)."]}